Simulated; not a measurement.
{"formula": "Nb2MnFe3", "space_group": "P6_3/mmc", "property": "electric field gradients and quadrupole couplings", "method": {"name": "r²SCAN", "program": "dft", "known_error": "In our tests on 74 crystals, none a known magnet or with a U, 83 quadrupole couplings lay typically 10% from the measured ones, but small ones can be far off, and in four salts with nearly degenerate d orbitals Fe's Mössbauer splittings were mostly 1.6 to 3 times too large."}, "notes": ["The gradients are for atoms at rest. Vzz is the tensor's principal value of largest size. A coupling is the size of eQVzz/h, for the isotope's tabulated quadrupole moment Q (Stone, IAEA, INDC(NDS)-0833, 2021).", "The remaining notes are on the crystal's structure and ground state.", "r²SCAN puts the magnetic metals Cr, Fe and Co too low in energy beside many of their compounds, so one that has been made can seem unstable, most of all where that element is among its competing phases.", "r²SCAN can give a metal moments that are too large, or that the real one lacks, and can choose the wrong order."], "caution": "Some of these results are doubtful; see the notes after them.", "structure": {"cell": {"a": 4.862, "c": 8.062}, "sites": [["Nb", "4f", "1/3", "2/3", 0.0602], ["Mn", "2a", 0, 0, 0], ["Fe", "6h", 0.8302, 0.6604, 0.25]], "relaxed_in": "r²SCAN", "starting_structure": "a calculated one from the Open Quantum Materials Database"}, "values": {"sites": {"Nb": {"Vzz_1e21_V_per_m2": 1.09, "asymmetry": 0.0, "Vzz_axis": "along c (towards a neighbouring Nb)", "isotope": "93Nb", "quadrupole_coupling_size_MHz": 8.44, "highest_NQR_line_MHz": 1.41}, "Mn": {"Vzz_1e21_V_per_m2": -1.66, "asymmetry": 0.0, "isotope": "55Mn", "quadrupole_coupling_size_MHz": 13.2, "highest_NQR_line_MHz": 3.97}, "Fe": {"Vzz_1e21_V_per_m2": -4.74, "asymmetry": 0.44}}}, "ground_state": {"method": "r²SCAN", "program": "dft", "energy_above_hull_meV_per_atom": 36, "magnetic_order": "ferrimagnetic"}, "notes_on_the_results": {"notes": ["By Löwdin's projections, Nb's d orbitals hold 4.44 electrons, and dxy + dx²−y² − (dxz + dyz)/2 − dz² is −0.01, with z along the axis of Vzz. These counts move charge from anions to cations, so they compare only between sites with like neighbours, and to about 0.03 electron. A positive imbalance makes Vzz more positive, but uneven p orbitals, which aren't counted, often outweigh it.", "At Mn and Fe, a coarser mesh of k-points may change the gradient by up to a quarter, or by 0.04 × 10²¹ V/m² where it is small.", "The gradients are those of the magnetic state, whose order, uneven filling of the orbitals or slight distortion can give a site a gradient or an asymmetry that the structure's symmetry forbids. Where it makes a site's atoms differ, the largest is given. Vzz runs from −0.90 to +1.09 at Nb and from −4.74 to −1.91 at Fe. An NQR line leaves out the hyperfine field of that order, which would split it.", "The remaining notes are on the crystal's structure and ground state.", "In its magnetic order, a distortion shifts atoms by up to 0.05 Å, which is averaged out in the structure that is given."]}, "run_times": {"this_property": ["r²SCAN single point with electric field gradients, 2 runs (12 atoms, spin-polarised): 41 s (600 k-points) and 65 s (1,352 k-points) on 16 vCPUs (AMD EPYC).", "r²SCAN single point (12 atoms, 600 k-points, spin-polarised): 43 s on 16 vCPUs (AMD EPYC).", "Together these used 40 vCPU-minutes."]}}